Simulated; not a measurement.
{"formula": "ZnIn2CrCl6", "space_group": "Cm", "property": "Bader charges", "method": {"name": "r²SCAN+U+rVV10 (U = 1 eV on Cr), with Bader's analysis of the density", "program": "our DFT code", "known_error": "In our tests on over 100 crystals, our DFT code's and VASP's mean charges of an element differed by 0.01 e in the median, and by about 0.3 e at most, in perchlorates, where our DFT code's match a calculation with all the electrons."}, "notes": ["A Bader charge is not an oxidation state: in a salt it's usually smaller, and in an alloy it also counts how the atoms share the space.", "Our own script averages the atoms' charges, and gives any maximum of the density on a bond between two like atoms of a non-metal or metalloid to those atoms.", "The remaining notes are on the crystal's structure and ground state.", "In our tests on five chlorides and bromides, the gap in r²SCAN with a U was up to 1.5 eV too narrow.", "r²SCAN+U+rVV10 can choose the wrong magnetic order, or give one to a crystal that really has none."], "values": {"mean_charges_e": {"Zn": 1.18, "In": 0.81, "Cr": 1.39, "Cl": -0.7}, "mean_basin_volumes_Å3": {"Zn": 12.5, "In": 31.8, "Cr": 11.6, "Cl": 29.1}}, "structure": {"cell": {"a": 11.753, "b": 6.917, "c": 8.178, "beta": 127.94}, "sites": [["Zn", "2a", 0, 0, 0], ["In", "2a", 0.2035, 0, 0.6515], ["In", "2a", 0.7519, 0, 0.1602], ["Cr", "2a", 0.4782, 0, 0.3641], ["Cl", "2a", 0.197, 0, 1.0163], ["Cl", "2a", 0.7749, 0, 0.7218], ["Cl", "4b", 0.0437, 0.2609, 0.2131], ["Cl", "4b", 0.4451, 0.248, 0.5265]], "relaxed_in": "r²SCAN+U+rVV10 (U = 1 eV on Cr)", "starting_structure": "a calculated one from the Alexandria database"}, "ground_state": {"method": "r²SCAN+U+rVV10", "program": "our DFT code", "energy_above_hull_meV_per_atom": 38, "magnetic_order": "antiferromagnetic"}, "run_times": {"this_property": ["Our DFT code, r²SCAN+U+rVV10 single point with Bader charges (20 atoms, 98 k-points, spin-polarised): 68 s on 16 vCPUs (Intel Xeon)."]}}